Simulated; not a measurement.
{"formula": "YZr2Ru3", "space_group": "P4/mmm", "property": "optical response and colour of a metal", "method": {"name": "r²SCAN", "program": "dft", "known_error": "In our tests on 21 metals, its reflectance near 633 nm missed the measured one by 4 percentage points in the median, but by 19 to 28 in copper, TiN and AuAl₂, and in an earlier test by 38 in VN."}, "notes": ["The spectrum is that of independent particles, without local fields or spin–orbit coupling. The free electrons' damping isn't calculated, but taken as 0.1 eV. The transitions between bands are smeared by 0.1 eV, and their lifetimes, which would smooth peaks and dips, are left out.", "A reflectance is a flat surface's at normal incidence, and the colour is that of its mirror reflection in daylight. They and ε are means over polarisations. The film is free-standing and has that mean ε, and the sunlight is AM1.5G. The sphere is far smaller than the wavelength, and a value for a range is a mean over photon energy. The dip is the lowest clear local minimum from 390 to 750 nm, and its place is only rough.", "The lowest plasmon is taken as the first energy at which ε₁ rises through zero with an ε₂ under 2, or under 5 if that zero is sharp. The strongest peak of energy loss can lie far higher. Over 8 eV ε₁ often grazes zero, so the plasmon can be many eV wide, and another zero could have counted. Its energy hasn't been tested against measurement."], "values": {"unscreened_plasma_energy_of_free_electrons_eV": 5.18, "least_unscreened_plasma_energy_over_polarisations_eV": 5.09, "polarisation_of_plasmon_and_onset": "none, as they are those of the mean ε", "lowest_plasmon_eV": 11.58, "interband_onset_eV": null, "reflectance_percent": {"450 nm": 45, "550 nm": 46, "633 nm": 53, "650 nm": 54}, "permittivity_at_633_nm": {"ε1": 0.44, "ε2": 20}, "dip_in_reflectance": {"wavelength_nm": 490, "reflectance_percent": 43}, "interband_ε2": {"0.5 eV": 30, "0.75 eV": 16, "1 eV": 17, "1.25 eV": 25, "1.5 eV": 27, "2 eV": 19, "3 eV": 18, "5 eV": 12}, "colour_CIELAB": {"L*": 74, "a*": 5, "b*": 2, "C*": 6}, "sunlight_absorbed_by_an_opaque_piece_percent": 45, "daylight_through_a_10_nm_film_percent": 28, "width_of_hyperbolic_range_eV": 0.0, "absorption_of_a_small_sphere_in_water_um2_per_um3": {"400 to 700 nm": 12, "700 to 1350 nm": 5.1}, "mean_interband_ε2_from_800_to_2500_nm": 22}, "structure": {"cell": {"a": 3.291, "c": 10.005}, "sites": [["Y", "1a", 0, 0, 0], ["Zr", "2g", 0, 0, 0.3356], ["Ru", "1d", 0.5, 0.5, 0.5], ["Ru", "2h", 0.5, 0.5, 0.184]], "relaxed_in": "r²SCAN", "starting_structure": "a calculated one from the Open Quantum Materials Database"}, "ground_state": {"method": "r²SCAN", "program": "dft", "energy_above_hull_meV_per_atom": 0, "magnetic_order": "none"}, "notes_on_the_results": {"notes": ["The free electrons' plasma energy is 5.18 eV (5.2 across c and 5.1 along c). The mean ε₁ first rises through zero at 0.98 eV, but with an ε₂ of 19 that is too damped to count as a plasmon. The lowest zero that is sharp, or has little loss, is the plasmon at 11.58 eV.", "Up to 8 eV, the mean ε₂ of the transitions between bands has local peaks of 27 at 1.5 eV and 23 at 3.8 eV. It is already over 1 at 0.3 eV, the lowest energy that is looked at, so no onset is given. A clear window, in which it stays under 1 just above the plasmon, is looked for only where the plasmon lies under 5 eV.", "At 633 nm, by axis, ε is 0.77 + 21i across c and −0.22 + 18i along c.", "The absorption of a small sphere of it in water has no strong, clear peak between 0.5 and 5 eV, but rises to 43 μm² per μm³ by 5 eV. The sphere's plasmon needs ε₁ near −3.5 and a small ε₂.", "From 1.59 eV to 1.98 eV, ε₁ is negative for one polarisation and positive for another, and that is the widest of several such stretches. But to count as hyperbolic it has to be larger in size than ε₂ in both, and no such range is 0.05 eV wide. Within that stretch it comes nearest at 1.72 eV, where ε is 2.2 + 26i across c and −1.4 + 24i along c."]}, "run_times": {"this_property": ["r²SCAN single point with independent-particle optics (6 atoms, 588 k-points, 63 empty bands): 24 min on 4 vCPUs (AMD EPYC)."]}}